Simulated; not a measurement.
{"formula": "C24H38N8O8", "space_group": "P-1", "property": "electric field gradients and quadrupole couplings", "method": {"name": "r²SCAN+rVV10", "program": "dft", "known_error": "In our tests on 74 crystals, 83 quadrupole couplings of various elements lay typically 10% from the measured ones, and within 25% four times in five, though small ones can be far off."}, "notes": ["The gradients are for atoms at rest. Vzz is the tensor's principal value of largest size. A coupling is the size of eQVzz/h, for the isotope's tabulated quadrupole moment Q (Stone, IAEA, INDC(NDS)-0833, 2021). A site's number counts its element's sites in the structure's order.", "Our tests had no ²H, and no ¹⁴N in a molecule. Where water or a CH₃, NH₃ or NH₄ group turns, a measured coupling is an average, and can be far smaller.", "The remaining notes are on the crystal's structure and ground state.", "In a crystal of molecules, the gap in r²SCAN+rVV10 was typically 35 to 45% narrower than by G₀W₀ in our tests."], "caution": "Some of these results are doubtful; see the notes after them.", "structure": {"cell": {"a": 6.511, "b": 10.275, "c": 11.253, "alpha": 70.76, "beta": 77.26, "gamma": 77.07}, "sites": [["C", "2i", 0.0087, 0.0614, 0.3684], ["C", "2i", 0.016, 0.1323, 0.2278], ["C", "2i", 0.1758, 0.9871, 0.5567], ["C", "2i", 0.1844, 0.0479, 0.4263], ["C", "2i", 0.1719, 0.8247, 0.1557], ["C", "2i", 0.2066, 0.6808, 0.1468], ["C", "2i", 0.2414, 0.6508, 0.5351], ["C", "2i", 0.2594, 0.5966, 0.6615], ["C", "2i", 0.2354, 0.5039, 0.0701], ["C", "2i", 0.2558, 0.4509, 0.1956], ["C", "2i", 0.2604, 0.4276, 0.5813], ["C", "2i", 0.2623, 0.2857, 0.575], ["H", "2i", 0.001, 0.8656, 0.1699], ["H", "2i", 0.0999, 0.2645, 0.5902], ["H", "2i", 0.1792, 0.7209, 0.9547], ["H", "2i", 0.2303, 0.7584, 0.4771], ["H", "2i", 0.2476, 0.8929, 0.0682], ["H", "2i", 0.2664, 0.6451, 0.7317], ["H", "2i", 0.2541, 0.2137, 0.9983], ["H", "2i", 0.2422, 0.4521, 0], ["H", "2i", 0.2417, 0.5559, 0.3388], ["H", "2i", 0.2406, 0.8261, 0.2351], ["H", "2i", 0.2832, 0.3802, 0.7759], ["H", "2i", 0.2786, 0.3443, 0.2547], ["H", "2i", 0.3117, 0.9766, 0.602], ["H", "2i", 0.3271, 0.0857, 0.3676], ["H", "2i", 0.3546, 0.1491, 0.8858], ["H", "2i", 0.3479, 0.2056, 0.6465], ["H", "2i", 0.3267, 0.9501, 0.8195], ["H", "2i", 0.3391, 0.277, 0.481], ["H", "2i", 0.4369, 0.0552, 0.1703], ["O", "2i", 0.1561, 0.8415, 0.8167], ["O", "2i", 0.1906, 0.1648, 0.1627], ["O", "2i", 0.3136, 0.2375, 0.9072], ["O", "2i", 0.4244, 1.0061, 0.826], ["N", "2i", 0.2054, 0.647, 0.0421], ["N", "2i", 0.2425, 0.5449, 0.4859], ["N", "2i", 0.238, 0.5625, 0.2411], ["N", "2i", 0.2713, 0.455, 0.6889]], "relaxed_in": "r²SCAN+rVV10", "starting_structure": "a measured one from the Crystallography Open Database"}, "values": {"sites": {"C1": {"Vzz_1e21_V_per_m2": 2.78, "asymmetry": 0.35}, "C2": {"Vzz_1e21_V_per_m2": 3.77, "asymmetry": 0.28}, "C3": {"Vzz_1e21_V_per_m2": 3.21, "asymmetry": 0.07}, "C4": {"Vzz_1e21_V_per_m2": 3.21, "asymmetry": 0.08}, "C5": {"Vzz_1e21_V_per_m2": 1.39, "asymmetry": 0.23}, "C6": {"Vzz_1e21_V_per_m2": -1.83, "asymmetry": 0.35}, "C7": {"Vzz_1e21_V_per_m2": -1.69, "asymmetry": 0.07}, "C8": {"Vzz_1e21_V_per_m2": -2.13, "asymmetry": 0.6}, "C9": {"Vzz_1e21_V_per_m2": -2.31, "asymmetry": 0.46}, "C10": {"Vzz_1e21_V_per_m2": -2.29, "asymmetry": 0.35}, "C11": {"Vzz_1e21_V_per_m2": -1.77, "asymmetry": 0.16}, "C12": {"Vzz_1e21_V_per_m2": 0.97, "asymmetry": 0.43}, "H1": {"Vzz_1e21_V_per_m2": 2.75, "asymmetry": 0.03, "isotope": "2H", "quadrupole_coupling_size_MHz": 0.19, "highest_NQR_line_MHz": 0.144}, "H2": {"Vzz_1e21_V_per_m2": 2.8, "asymmetry": 0.03, "isotope": "2H", "quadrupole_coupling_size_MHz": 0.194, "highest_NQR_line_MHz": 0.147}, "H3": {"Vzz_1e21_V_per_m2": 2.16, "asymmetry": 0.19, "isotope": "2H", "quadrupole_coupling_size_MHz": 0.15, "highest_NQR_line_MHz": 0.119}, "H4": {"Vzz_1e21_V_per_m2": 2.98, "asymmetry": 0.09, "isotope": "2H", "quadrupole_coupling_size_MHz": 0.206, "highest_NQR_line_MHz": 0.159}, "H5": {"Vzz_1e21_V_per_m2": 2.72, "asymmetry": 0.05, "isotope": "2H", "quadrupole_coupling_size_MHz": 0.188, "highest_NQR_line_MHz": 0.143}, "H6": {"Vzz_1e21_V_per_m2": 2.95, "asymmetry": 0.1, "isotope": "2H", "quadrupole_coupling_size_MHz": 0.204, "highest_NQR_line_MHz": 0.158}, "H7": {"Vzz_1e21_V_per_m2": 3.34, "asymmetry": 0.14, "isotope": "2H", "quadrupole_coupling_size_MHz": 0.231, "highest_NQR_line_MHz": 0.181}, "H8": {"Vzz_1e21_V_per_m2": 2.97, "asymmetry": 0.09, "isotope": "2H", "quadrupole_coupling_size_MHz": 0.205, "highest_NQR_line_MHz": 0.159}, "H9": {"Vzz_1e21_V_per_m2": 1.33, "asymmetry": 0.33, "isotope": "2H", "quadrupole_coupling_size_MHz": 0.092, "highest_NQR_line_MHz": 0.076}, "H10": {"Vzz_1e21_V_per_m2": 2.81, "asymmetry": 0.05, "isotope": "2H", "quadrupole_coupling_size_MHz": 0.194, "highest_NQR_line_MHz": 0.148}, "H11": {"Vzz_1e21_V_per_m2": 2.55, "asymmetry": 0.19, "isotope": "2H", "quadrupole_coupling_size_MHz": 0.176, "highest_NQR_line_MHz": 0.141}, "H12": {"Vzz_1e21_V_per_m2": 3.01, "asymmetry": 0.08, "isotope": "2H", "quadrupole_coupling_size_MHz": 0.208, "highest_NQR_line_MHz": 0.161}, "H13": {"Vzz_1e21_V_per_m2": 2.88, "asymmetry": 0.04, "isotope": "2H", "quadrupole_coupling_size_MHz": 0.199, "highest_NQR_line_MHz": 0.152}, "H14": {"Vzz_1e21_V_per_m2": 2.89, "asymmetry": 0.05, "isotope": "2H", "quadrupole_coupling_size_MHz": 0.2, "highest_NQR_line_MHz": 0.152}, "H15": {"Vzz_1e21_V_per_m2": 3.37, "asymmetry": 0.12, "isotope": "2H", "quadrupole_coupling_size_MHz": 0.233, "highest_NQR_line_MHz": 0.182}, "H16": {"Vzz_1e21_V_per_m2": 2.68, "asymmetry": 0.04, "isotope": "2H", "quadrupole_coupling_size_MHz": 0.185, "highest_NQR_line_MHz": 0.141}, "H17": {"Vzz_1e21_V_per_m2": 3.54, "asymmetry": 0.13, "isotope": "2H", "quadrupole_coupling_size_MHz": 0.245, "highest_NQR_line_MHz": 0.191}, "H18": {"Vzz_1e21_V_per_m2": 2.85, "asymmetry": 0.04, "isotope": "2H", "quadrupole_coupling_size_MHz": 0.197, "highest_NQR_line_MHz": 0.15}, "H19": {"Vzz_1e21_V_per_m2": 3.44, "asymmetry": 0.13, "isotope": "2H", "quadrupole_coupling_size_MHz": 0.238, "highest_NQR_line_MHz": 0.186}, "O1": {"Vzz_1e21_V_per_m2": -12.6, "asymmetry": 0.62, "isotope": "17O", "quadrupole_coupling_size_MHz": 7.83, "highest_NQR_line_MHz": 2.2}, "O2": {"Vzz_1e21_V_per_m2": -12.9, "asymmetry": 0.52, "isotope": "17O", "quadrupole_coupling_size_MHz": 7.98, "highest_NQR_line_MHz": 2.28}, "O3": {"Vzz_1e21_V_per_m2": -13.4, "asymmetry": 0.77, "isotope": "17O", "quadrupole_coupling_size_MHz": 8.29, "highest_NQR_line_MHz": 2.28}, "O4": {"Vzz_1e21_V_per_m2": -13.5, "asymmetry": 0.79, "isotope": "17O", "quadrupole_coupling_size_MHz": 8.34, "highest_NQR_line_MHz": 2.28}, "N1": {"Vzz_1e21_V_per_m2": 3.42, "asymmetry": 0.88, "Vzz_axis": "at 88° to the line to its nearest atom, an H", "isotope": "14N", "quadrupole_coupling_size_MHz": 1.69, "highest_NQR_line_MHz": 1.64}, "N2": {"Vzz_1e21_V_per_m2": -5.97, "asymmetry": 0.42, "Vzz_axis": "at 52° to its shortest bond (to C)", "isotope": "14N", "quadrupole_coupling_size_MHz": 2.95, "highest_NQR_line_MHz": 2.52}, "N3": {"Vzz_1e21_V_per_m2": 3.58, "asymmetry": 0.33, "Vzz_axis": "at 90° to the line to its nearest atom, an H", "isotope": "14N", "quadrupole_coupling_size_MHz": 1.77, "highest_NQR_line_MHz": 1.47}, "N4": {"Vzz_1e21_V_per_m2": -3.82, "asymmetry": 0.67, "Vzz_axis": "at 90° to the line to its nearest atom, an H", "isotope": "14N", "quadrupole_coupling_size_MHz": 1.89, "highest_NQR_line_MHz": 1.73}}}, "ground_state": {"method": "r²SCAN+rVV10", "program": "dft", "energy_above_hull_meV_per_atom": 127, "magnetic_order": "none"}, "notes_on_the_results": {"notes": ["By Löwdin's projections, N2's p orbital along the axis of Vzz holds 1.51 electrons, and the two across it 1.22 each on average; N3's p orbital along the axis of Vzz holds 1.17 electrons, and the two across it 1.39 each on average; N4's p orbital along the axis of Vzz holds 1.49 electrons, and the two across it 1.26 each on average. These counts move charge from anions to cations, so they compare only between sites with like neighbours, and to about 0.03 electron. In our tests such counts followed large changes of a gradient, but not always those of about 10%.", "Where the asymmetry is near 1, Vzz's sign and axis say little.", "The remaining notes are on the crystal's structure and ground state.", "Its volume ends 8% smaller than in the measured structure from which it began. The calculation leaves out thermal and zero-point expansion."]}, "run_times": {"this_property": ["r²SCAN+rVV10 single point with electric field gradients (78 atoms, 72 k-points): 27 s on 16 vCPUs (AMD EPYC).", "r²SCAN+rVV10 single point (78 atoms, 72 k-points): 80 s on 16 vCPUs (Intel Xeon).", "Together these used 29 vCPU-minutes."]}}